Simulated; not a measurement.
{"formula": "Li(N2H4)(BH4)", "space_group": "Cc", "property": "electric field gradients and quadrupole couplings", "method": {"name": "r²SCAN+rVV10", "program": "dft", "known_error": "In our tests on 74 crystals, 83 quadrupole couplings of various elements lay typically 10% from the measured ones, and within 25% four times in five, though small ones can be far off."}, "notes": ["The gradients are for atoms at rest. Vzz is the tensor's principal value of largest size. A coupling is the size of eQVzz/h, for the isotope's tabulated quadrupole moment Q (Stone, IAEA, INDC(NDS)-0833, 2021). A site's number counts its element's sites in the structure's order.", "Our tests had no ²H, and no ¹⁴N in a molecule. Where water or a CH₃, NH₃ or NH₄ group turns, a measured coupling is an average, and can be far smaller.", "The remaining notes are on the crystal's structure and ground state.", "The gap in r²SCAN+rVV10 is typically 20 to 30% too narrow, by our tests."], "caution": "Some of these results are doubtful; see the notes after them.", "values": {"sites": {"Li1": {"Vzz_1e21_V_per_m2": 0.156, "asymmetry": 0.68, "isotope": "7Li", "quadrupole_coupling_size_MHz": 0.151, "highest_NQR_line_MHz": 0.081}, "Li2": {"Vzz_1e21_V_per_m2": -0.155, "asymmetry": 0.83, "isotope": "7Li", "quadrupole_coupling_size_MHz": 0.15, "highest_NQR_line_MHz": 0.083}, "B1": {"Vzz_1e21_V_per_m2": -0.127, "asymmetry": 0.62, "Vzz_axis": "at 13° to the line to its nearest atom, an H", "isotope": "11B", "quadrupole_coupling_size_MHz": 0.124, "highest_NQR_line_MHz": 0.066}, "B2": {"Vzz_1e21_V_per_m2": -0.25, "asymmetry": 0.75, "Vzz_axis": "at 15° to the line to its nearest atom, an H", "isotope": "11B", "quadrupole_coupling_size_MHz": 0.247, "highest_NQR_line_MHz": 0.134}, "N1": {"Vzz_1e21_V_per_m2": -10.8, "asymmetry": 0.72, "isotope": "14N", "quadrupole_coupling_size_MHz": 5.34, "highest_NQR_line_MHz": 4.97}, "N2": {"Vzz_1e21_V_per_m2": -10.6, "asymmetry": 0.79, "isotope": "14N", "quadrupole_coupling_size_MHz": 5.23, "highest_NQR_line_MHz": 4.96}, "N3": {"Vzz_1e21_V_per_m2": -10.6, "asymmetry": 0.73, "isotope": "14N", "quadrupole_coupling_size_MHz": 5.26, "highest_NQR_line_MHz": 4.9}, "N4": {"Vzz_1e21_V_per_m2": -10.5, "asymmetry": 0.77, "isotope": "14N", "quadrupole_coupling_size_MHz": 5.19, "highest_NQR_line_MHz": 4.9}, "H1": {"Vzz_1e21_V_per_m2": 3.33, "asymmetry": 0.15, "isotope": "2H", "quadrupole_coupling_size_MHz": 0.23, "highest_NQR_line_MHz": 0.182}, "H2": {"Vzz_1e21_V_per_m2": 1.75, "asymmetry": 0.11, "isotope": "2H", "quadrupole_coupling_size_MHz": 0.121, "highest_NQR_line_MHz": 0.094}, "H3": {"Vzz_1e21_V_per_m2": 3.41, "asymmetry": 0.14, "isotope": "2H", "quadrupole_coupling_size_MHz": 0.236, "highest_NQR_line_MHz": 0.185}, "H4": {"Vzz_1e21_V_per_m2": 1.73, "asymmetry": 0.05, "isotope": "2H", "quadrupole_coupling_size_MHz": 0.119, "highest_NQR_line_MHz": 0.091}, "H5": {"Vzz_1e21_V_per_m2": 3.39, "asymmetry": 0.16, "isotope": "2H", "quadrupole_coupling_size_MHz": 0.234, "highest_NQR_line_MHz": 0.185}, "H6": {"Vzz_1e21_V_per_m2": 3.43, "asymmetry": 0.16, "isotope": "2H", "quadrupole_coupling_size_MHz": 0.237, "highest_NQR_line_MHz": 0.187}, "H7": {"Vzz_1e21_V_per_m2": 1.76, "asymmetry": 0.12, "isotope": "2H", "quadrupole_coupling_size_MHz": 0.122, "highest_NQR_line_MHz": 0.095}, "H8": {"Vzz_1e21_V_per_m2": 1.76, "asymmetry": 0.13, "isotope": "2H", "quadrupole_coupling_size_MHz": 0.121, "highest_NQR_line_MHz": 0.095}, "H9": {"Vzz_1e21_V_per_m2": 3.27, "asymmetry": 0.15, "isotope": "2H", "quadrupole_coupling_size_MHz": 0.226, "highest_NQR_line_MHz": 0.178}, "H10": {"Vzz_1e21_V_per_m2": 1.87, "asymmetry": 0.03, "isotope": "2H", "quadrupole_coupling_size_MHz": 0.129, "highest_NQR_line_MHz": 0.098}, "H11": {"Vzz_1e21_V_per_m2": 3.38, "asymmetry": 0.13, "isotope": "2H", "quadrupole_coupling_size_MHz": 0.234, "highest_NQR_line_MHz": 0.183}, "H12": {"Vzz_1e21_V_per_m2": 3.39, "asymmetry": 0.15, "isotope": "2H", "quadrupole_coupling_size_MHz": 0.235, "highest_NQR_line_MHz": 0.185}, "H13": {"Vzz_1e21_V_per_m2": 1.68, "asymmetry": 0.04, "isotope": "2H", "quadrupole_coupling_size_MHz": 0.116, "highest_NQR_line_MHz": 0.088}, "H14": {"Vzz_1e21_V_per_m2": 1.8, "asymmetry": 0.09, "isotope": "2H", "quadrupole_coupling_size_MHz": 0.125, "highest_NQR_line_MHz": 0.096}, "H15": {"Vzz_1e21_V_per_m2": 3.43, "asymmetry": 0.16, "isotope": "2H", "quadrupole_coupling_size_MHz": 0.237, "highest_NQR_line_MHz": 0.187}, "H16": {"Vzz_1e21_V_per_m2": 1.82, "asymmetry": 0.01, "isotope": "2H", "quadrupole_coupling_size_MHz": 0.126, "highest_NQR_line_MHz": 0.094}}}, "structure": {"cell": {"a": 11.78, "b": 6.549, "c": 9.898, "beta": 103.78}, "sites": [["Li", "4a", 0, 0.1143, 0], ["Li", "4a", 0.2526, 0.3429, 0.969], ["B", "4a", 0.0538, 0.3127, 0.8157], ["B", "4a", 0.3084, 0.3093, 0.5237], ["N", "4a", 0.1289, 0.1752, 0.1734], ["N", "4a", 0.2434, 0.176, 0.1436], ["N", "4a", 0.3874, 0.2364, 0.8869], ["N", "4a", 0.5002, 0.3013, 0.9694], ["H", "4a", 0.006, 0.2517, 0.5677], ["H", "4a", -0.0112, 0.164, 0.8014], ["H", "4a", 0.0652, 0.2732, 0.4373], ["H", "4a", 0.0697, 0.3811, 0.9339], ["H", "4a", 0.1134, 0.3209, 0.2005], ["H", "4a", 0.1299, 0.0861, 0.2583], ["H", "4a", 0.1463, 0.2599, 0.7907], ["H", "4a", 0.2587, 0.373, 0.4083], ["H", "4a", 0.2597, 0.0293, 0.1189], ["H", "4a", 0.2371, 0.2524, 0.5861], ["H", "4a", 0.3056, 0.2128, 0.231], ["H", "4a", 0.3763, 0.3039, 0.7919], ["H", "4a", 0.3657, 0.4474, 0.5914], ["H", "4a", 0.374, 0.1706, 0.5101], ["H", "4a", 0.3902, 0.0832, 0.8691], ["H", "4a", 0.5079, 0.0555, 0.2335]], "relaxed_in": "r²SCAN+rVV10", "starting_structure": "a measured one from the Crystallography Open Database"}, "ground_state": {"method": "r²SCAN+rVV10", "program": "dft", "energy_above_hull_meV_per_atom": 166, "magnetic_order": "none"}, "notes_on_the_results": {"notes": ["By Löwdin's projections, B1's p orbital along the axis of Vzz holds 0.99 electrons, and the two across it 0.96 each on average; B2's p orbital along the axis of Vzz holds 1.01 electrons, and the two across it 0.96 each on average. These counts move charge from anions to cations, so they compare only between sites with like neighbours, and to about 0.03 electron. In our tests an imbalance of under 0.2 electron followed the gradient poorly.", "Where the asymmetry is near 1, Vzz's sign and axis say little.", "The remaining notes are on the crystal's structure and ground state.", "The crystal's relaxation moved far from the starting structure.", "Its volume ends 10% smaller than in the measured structure from which it began. The calculation leaves out thermal and zero-point expansion."]}, "run_times": {"this_property": ["r²SCAN+rVV10 single point with electric field gradients (48 atoms, 120 k-points): 17 s on 16 vCPUs (AMD EPYC).", "r²SCAN+rVV10 single point (48 atoms, 120 k-points): 25 s on 16 vCPUs (AMD EPYC).", "Together these used 11 vCPU-minutes."]}}